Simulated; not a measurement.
{"formula": "BiInS2", "space_group": "R-3m", "property": "phonon spectrum", "method": {"name": "harmonic phonons by finite displacements in r²SCAN+rVV10", "program": "Our DFT code for the forces and phonopy 4.13 for the interpolation, with our own scripts for the force constants and sums", "known_error": "In our tests of r²SCAN, 11 of 136 crystals with a measured structure had an imaginary mode, and in 7 crystals whose lowest mode was at 20i to 73i cm⁻¹, VASP's lay within 9 cm⁻¹ of it."}, "notes": ["The force constants are from frozen waves at 4 distinct wavevectors, on a superlattice that is at least 7 Å across.", "The electrons are smeared by 0.15 eV, which weakens any anomaly that comes from the Fermi surface.", "The zone's boundary is listed only where a wave doubles the cell.", "In a metal an imaginary mode can depend on the functional: in our test on a compound without moments, one of about 70i cm⁻¹ in r²SCAN was a real 75 in PBEsol.", "The k-points can move a metal's low modes far: in our tests a denser mesh raised one by half in one metal, and made a large imaginary one real in another.", "The dispersion's lines are in the reciprocal axes of the conventional cell, and run from Γ up to the wave that doubles the primitive cell. A point with * is interpolated, which is least sure for the lowest branches, and can make a real mode imaginary. On a superlattice under 10 Å across, a low mode with * can be off by half or more, as one was in our test of HfVGe.", "A negative frequency is an imaginary one.", "Wavevectors q are in the reciprocal axes of the conventional cell.", "The vibrations are calculated without spin–orbit coupling, which can shift them with such heavy atoms."], "caution": "Some of these results are doubtful; see the notes after them.", "structure": {"cell": {"a": 3.726, "c": 25.308}, "sites": [["Bi", "3a", 0, 0, 0], ["In", "3b", 0, 0, 0.5], ["S", "6c", 0, 0, 0.109]], "relaxed_in": "r²SCAN+rVV10", "starting_structure": "a calculated one from the Alexandria database"}, "values": {"has_imaginary_modes": true, "most_imaginary_frequency_cm-1": -49, "most_imaginary_at": "q = (1/2, 0, 1/2)", "highest_frequency_cm-1": 342, "optical_frequencies_at_gamma_cm-1": [39, 39, 89, 178, 178, 212, 212, 236, 339], "frequencies_at_zone_boundary_cm-1": {"q = (1/2, 0, 1/2)": [-49, -21, 68, 75, 76, 168, 200, 211, 241, 275, 290, 327], "q = (0, 1/2, 1)": [-43, -27, 53, 73, 76, 177, 192, 245, 260, 266, 298, 304], "q = (0, 0, 3/2)": [17, 17, 27, 27, 89, 118, 184, 184, 208, 208, 311, 328]}, "dispersion_cm-1": {"(ζ, 0, 0)": {"ζ = 0": [0, 0, 0, 39, 39, 89, 178, 178, 212, 212, 236, 339], "ζ = 3/8*": [-43, -18, 46, 73, 86, 159, 195, 211, 238, 264, 279, 328], "ζ = 1/2*": [-48, -22, 66, 74, 75, 170, 198, 221, 242, 276, 289, 324], "ζ = 3/4*": [-29, 10, 53, 58, 97, 132, 192, 225, 229, 250, 272, 326], "ζ = 9/8*": [17, 20, 37, 54, 81, 113, 182, 204, 216, 220, 278, 335], "ζ = 3/2": [-43, -27, 53, 73, 76, 177, 192, 245, 260, 266, 298, 304]}, "(ζ, ζ, 0)": {"ζ = 0": [0, 0, 0, 39, 39, 89, 178, 178, 212, 212, 236, 339], "ζ = 1/6*": [-34, -13, 28, 68, 101, 128, 203, 206, 230, 250, 256, 331], "ζ = 1/4*": [-44, -29, 43, 69, 123, 146, 207, 231, 246, 264, 278, 324], "ζ = 7/24*": [-45, -34, 46, 62, 136, 146, 215, 240, 254, 264, 279, 321], "ζ = 1/3*": [-43, -38, 46, 59, 139, 148, 222, 246, 256, 263, 281, 316], "ζ = 1/2": [-43, -27, 53, 73, 76, 177, 192, 245, 260, 266, 298, 304]}, "(0, 0, ζ)": {"ζ = 0": [0, 0, 0, 39, 39, 89, 178, 178, 212, 212, 236, 339], "ζ = 3/8*": [5, 5, 33, 38, 38, 100, 179, 179, 211, 211, 242, 340], "ζ = 3/4*": [10, 10, 34, 34, 61, 114, 181, 181, 210, 210, 263, 342], "ζ = 9/8*": [14, 14, 29, 29, 81, 119, 183, 183, 209, 209, 291, 337], "ζ = 3/2": [17, 17, 27, 27, 89, 118, 184, 184, 208, 208, 311, 328]}}, "density_of_states": {"bin_width_cm-1": 20, "percent_of_modes": [2, 2, 7, 9, 5, 3, 2, 4, 2, 4, 8, 8, 9, 7, 5, 4, 5, 0], "percent_imaginary": 14.2}, "mean_frequency_cm-1": null, "zero_point_energy_meV_per_atom": null, "vibrational_entropy_J_per_K_mol_atoms": null, "isochoric_heat_capacity_J_per_K_mol_atoms": null}, "ground_state": {"method": "r²SCAN+rVV10", "program": "our DFT code", "energy_above_hull_meV_per_atom": 30, "magnetic_order": "none"}, "notes_on_the_results": {"notes": ["The imaginary modes weren't calculated again with more k-points, although too few can make one where the bands are steep.", "There are imaginary modes at 2 of the 4 wavevectors that were calculated. The lowest calculated mode is 49i cm⁻¹ at q = (1/2, 0, 1/2). It has 100% of its kinetic energy on Bi, and moves the atoms mostly perpendicular to c. Bi moves furthest. So the crystal, as calculated, would distort at 0 K, unless zero-point motion prevents it. Heat can make such a structure stable, which harmonic phonons can't show.", "The sums over the modes don't count as values, since they need every mode to be real. With every imaginary mode, which is 14.2% of all, taken as a real one of the same size, the sums over the zone give a mean frequency of 161 cm⁻¹, a zero-point energy of 29.9 meV per atom, and at 298 K an entropy of 40.2 and a heat capacity of 23.3 J/(K·mol of atoms)."]}, "run_times": {"this_property": ["Our DFT code, r²SCAN+rVV10 single point (4 atoms, 1,936 k-points): 17 s on 4 vCPUs (AMD EPYC).", "Our DFT code, r²SCAN+rVV10 single point, 18 runs: from 18 s (4 atoms, 1,936 k-points) to 47 s (8 atoms, 968 k-points) on 16 vCPUs (AMD EPYC), summing to 8.4 min.", "phonopy, phonon spectrum and thermal properties from given force constants (4 atoms): 1 s on 4 vCPUs (Intel Xeon).", "phonopy, phonon density of states from given force constants (4 atoms): 1 s on 4 vCPUs (Intel Xeon).", "phonopy, phonon dispersion from given force constants (4 atoms): 1 s on 4 vCPUs (AMD EPYC).", "Together these used 2.3 vCPU-hours."]}}